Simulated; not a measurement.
{"film": "amorphous In–Ga–Zn oxide (In:Ga:Zn = 4:1:1)", "defect": "one added H", "method": "Plane-wave PAW DFT in VASP 6.6.1, with the potentials In_d, Ga_d_GW, Zn, O and H, at 450 eV, in a periodic amorphous cell of about 72 metal atoms, made self-consistent at the one k-point (¼, ¼, ¼). Each run begins with a rough one in PBEsol, which in a charged cell gives a BRMIX warning, as it starts from neutral atoms. Every run is a single point at a structure that r²SCAN relaxed in our DFT code, in a cell that a learned potential had quenched. A defect's structure is a minimum from a search about one site. It needn't be the lowest there, nor its charge the stable one. The cell has one defect for about 100 O, and a uniform background cancels any charge. Its O are matched to the perfect film's by the least movement, which also names any vacant site, and a distance from the defect is from the nearest of that site and its H. r²SCAN and LAK are meta-GGAs, and HSE06 is a screened hybrid. A shift is a core electron's binding energy, as XPS sees it, less its element's mean in the perfect cell. An initial-state shift has no hole, and is that of the depth of r²SCAN's 1s level, for the metals too. A shift with the hole comes from the cost in total energy of taking an electron from one atom's O 1s, In 3d, Ga 2p or Zn 2p shell and out of the cell, while the valence electrons relax, without spin, and the atoms and the other core electrons are held. That cost less the 1s level's depth is set against its mean over eight O, or two atoms of that metal, drawn at random from the perfect cell, and the difference is added to the initial-state shift. A defect's cell is aligned with the perfect one on the levels of the half of the atoms that lie furthest from the defect. The atoms described are any hydroxyl's O, the nearest metal to any H on metal and, where electrons are trapped, the nearby metal or pair of metals whose spheres gain most s electrons in r²SCAN. Beside an H, those must also match the metals that hold the electrons in our DFT code. If that leaves no O or no metal, the most changed one is added, which is that within 4 Å whose 1s level the defect moves most, up or down. In, Ga and Zn count as bonded to O within 2.65, 2.35 and 2.5 Å, and to H within 2.45, 2.2 and 2.25, and H to O within 1.3.", "film's_making": "The film is modelled by 7 cubic, periodic and stoichiometric cells of 174 atoms, with no surface and no hydrogen of their own. A learned potential cooled each from a melt, at 10 K/ps from 1,900 to 700 K, at no pressure. 1 more of this film's cells was dropped for beginning to crystallise. r²SCAN relaxed the cells to zero pressure, though a cube keeps a shear stress of about 1 GPa, and aged them: it put a vacancy (neutral, and +2) or a proton at each O, or a hydride beside each metal atom, relaxed, undid that and relaxed again, and kept any form that was over 0.04 eV lower with no O–O or metal–metal bond. A wider search can still find lower ones. A sputtered or ALD film isn't made so, and its structure may differ.", "known_errors": "An initial-state shift can have the wrong sign beside a defect: in our first 450 or so defects, r²SCAN's hole added 0.4 to 1.0 eV at a hydroxyl, and took 0.3 to 1.0 eV from a metal with trapped electrons, 0.2 ± 0.1 from a hydride's metal and 0.1 ± 0.2 from an O beside a vacancy. Beside a charged defect that was alone, with no free carriers, the shifts would be roughly 0.2 eV higher for each positive charge and lower for each negative one, which can be 100% of them, and that isn't added. The few drawn atoms leave the zero of the shifts with a hole unsure by about 0.04 eV, or 8% of a shift of 0.5 eV. In five defects' cells, a cutoff of 600 eV or four k-points moved r²SCAN's shifts by at most 0.01 eV, or 2% of their mean size. Between gases, such shifts were within about 5% of those of PySCF with all electrons, though each metal had only two or three gases. No larger cell was tried, and no second code has repeated a film.", "lab_check": "Against hydroxyls' measured O 1s shifts in eight crystalline hydroxides and oxyhydroxides, r²SCAN's were 14% (0.16 eV) off on average, mostly too small, which passes our bar of 25%. LAK's and HSE06's were 12% off. In amorphous InGaZnO₄, ZnGa₂O₄ and ZnAl₂O₄, seven separations of O 1s from a metal's line, less the same in that metal's own oxide, were 92% (0.23 eV) off in r²SCAN, which misses that bar, though the sources themselves scatter by 0.1 to 0.3 eV. The shifts of metal–metal bonds in GaSe and InSe had the right sign and were 33% too small, but are too few for a test. No shift at a vacancy or a hydride was checked.", "series": "XPS shifts: added H atoms in amorphous In–Ga–Zn oxide (In:Ga:Zn = 4:1:1)", "cell": {"name": "cell 7, site 130", "atoms_with_no_defect": "In48 Ga12 Zn12 O102", "side_Å": 13.24, "film's_density_g/cm³": 6.37}, "charge": "−1", "hydrogen_is": "H on metal", "atoms_within_4_Å_of_the_defect_or_described_below,_by_their_numbers_in_this_cell,_xyz_in_Å": "H 174: 0.00 0.00 0.00; In 4: 0.43 0.25 -1.80; In 19: -1.54 -1.30 0.12; O 157: -1.62 -0.39 -1.82; O 93: 0.23 -2.52 0.48; O 113: -0.55 2.27 1.10; O 100: -1.07 -0.74 2.24; O 84: 2.06 0.37 1.59; In 25: 0.25 0.88 2.49; O 125: 2.31 -0.64 -1.20; In 14: 2.27 -1.58 0.85; O 130: 1.29 2.09 -1.57; In 40: 3.32 1.08 -0.03; In 26: 0.57 3.45 -0.15; Ga 51: -2.58 1.14 -2.13; O 116: -3.41 -0.46 0.99; In 32: -0.34 -2.70 2.76; O 152: 0.55 -0.24 -3.83; O 145: -3.28 2.02 -0.65; O 135: -1.31 2.08 -3.12", "about_this_form": ["This form came from a search for H on metal, which usually isn't the lowest at this charge: in r²SCAN a hydroxyl beside a metal–metal bond is often lower."], "atoms": [{"line": "O 1s of atom 157", "is": "the most changed O within 4 Å", "neighbours_(and_how_many_O_each_metal_has)": "Ga at 1.83 Å (4 O), In at 2.15 Å (4 O), In at 2.15 Å (5 O)", "from_the_defect_Å": 2.47, "in_the_perfect_film": "Ga at 1.84 Å (4 O), In at 2.02 Å (4 O), In at 2.09 Å (5 O)", "moved_from_there_Å": 0.8, "initial-state_shift_in_r²SCAN_eV": -0.15, "of_which_the_change_from_the_perfect_film_eV": -0.5, "shift_with_the_hole_eV": {"r²SCAN": -0.09, "LAK": -0.07, "HSE06": -0.09}}, {"line": "In 3d of atom 4", "is": "the nearest metal to an H on metal", "neighbours": "O at 2.04, 2.09, 2.15 and 2.16 Å; H at 1.86 Å; nearest metal Ga at 3.15 Å", "from_the_defect_Å": 1.86, "in_the_perfect_film": "O at 2.01, 2.02, 2.05 and 2.10 Å; nearest metal Ga at 3.06 Å", "moved_from_there_Å": 0.19, "initial-state_shift_in_r²SCAN_eV": 0.03, "of_which_the_change_from_the_perfect_film_eV": -0.16, "shift_with_the_hole_eV": {"r²SCAN": -0.06, "LAK": -0.12, "HSE06": -0.06}}], "other_atoms_within_4_Å": {"columns": "the atom (and its neighbours), its distance from the defect in Å, its initial-state shift in r²SCAN, and the change in that from the perfect film, in eV", "rows": ["In 19 (5 O and 1 H, was 5 O) 2.02 0.07 0.17", "O 93 (In3Ga) 2.57 0.15 -0.09", "O 113 (In3) 2.58 0.17 -0.01", "O 100 (In3Zn) 2.59 -0.13 -0.07", "O 84 (In3) 2.63 -0.31 0.04", "In 25 (6 O) 2.65 -0.03 0.10", "O 125 (In4) 2.68 0.25 -0.10", "In 14 (6 O) 2.89 -0.14 0.12", "O 130 (In3, was In4) 2.91 -0.14 -0.27", "In 40 (6 O, was 7 O) 3.49 -0.09 0.02", "In 26 (5 O) 3.50 0.04 -0.02", "Ga 51 (4 O) 3.53 -0.05 -0.18", "O 116 (In2GaZn) 3.59 -0.03 0.06", "In 32 (6 O) 3.87 0.34 -0.13", "O 152 (In4) 3.88 0.30 -0.12", "O 145 (InGa3) 3.91 0.80 0.01", "O 135 (InGaZn) 3.97 0.23 -0.11"]}, "initial-state_shifts_in_r²SCAN_of_the_cell's_102_O": {"mean_change_from_the_perfect_film_of_the_11_within_4_Å_eV": -0.11, "greatest_eV": {"here": 0.98, "at_the_same_sites_in_the_perfect_film": 0.93}, "number_over_+0.8_eV": {"here": 1, "at_the_same_sites_in_the_perfect_film": 1}}, "rough_addition_to_the_shifts_beside_the_defect_if_it_were_alone,_with_no_background_or_free_carriers,_as_a_point_charge_in_the_film's_calculated_static_permittivity_eV": -0.18, "mean_seconds_for_one_hole_on_16_vCPUs,_with_the_last_two_starting_from_r²SCAN's_orbitals": {"the start in PBEsol": 264, "r²SCAN": 390, "LAK": 550, "HSE06": 2670}, "run_times": ["r²SCAN ground state, with core levels and field gradients, in VASP, 2 runs (174 to 175 atoms): 529 to 1,019 s each on 16 vCPUs (AMD EPYC, Intel Xeon).", "single points with a core hole in r²SCAN, then LAK, then HSE06, in VASP, 2 runs (175 atoms): 3,705 to 4,046 s each on 16 vCPUs (AMD EPYC, Intel Xeon).", "LAK ground state, with core levels and field gradients, in VASP (175 atoms): 903 s on 16 vCPUs (AMD EPYC).", "HSE06 ground state, with core levels and field gradients, in VASP (175 atoms): 3,554 s on 16 vCPUs (Intel Xeon)."]}